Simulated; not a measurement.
{"formula": "Ti3Zn3N", "space_group": "Fd-3m", "property": "a calculation that gave no result", "of": {"calculation": "quasi-harmonic phonons", "settings": {"functional": "r2SCAN", "axes": false}}, "method": {"name": "quasi-harmonic phonons, for the crystal as relaxed in r²SCAN", "program": "dft"}, "caution": "Some of these results are doubtful; see the notes after them.", "structure": {"origin_choice": 2, "cell": {"a": 11.4}, "sites": [["Ti", "48f", 0.4445, 0.125, 0.125], ["Zn", "16c", 0, 0, 0], ["Zn", "32e", 0.2089, 0.2089, 0.2089], ["N", "16d", 0.5, 0.5, 0.5]], "relaxed_in": "r²SCAN", "starting_structure": "a calculated one from the Materials Project"}, "ground_state": {"method": "r²SCAN", "program": "dft", "energy_above_hull_meV_per_atom": 0, "magnetic_order": "antiferromagnetic", "kind_of_order_is_decided_in_this_method": false}, "notes_on_the_results": {"notes": ["The expansion isn't settled, since in at least one of its runs a moment ended 0.3 μB from its value in the relaxed crystal, because either the moments are delicate or that run settled in another magnetic state.", "The remaining notes are on the crystal's structure and ground state.", "The magnetic order is undecided, since the lowest states are too close to rank with confidence. DFT often gives a metal weak moments that the real one lacks, so this one's may not be real."]}, "run_times": {"this_calculation": ["The learned potential PET-OMat, relaxation, and quasi-harmonic phonons in supercells (28-atom unit cell): 3.7 min on 4 vCPUs (AMD EPYC).", "r²SCAN single point, 19 runs (28 atoms, 5×5×5 k-mesh, spin-polarised): 71 s to 8.5 min each on 16 vCPUs (Intel Xeon), summing to 89 min.", "Together these used 24 vCPU-hours."]}}